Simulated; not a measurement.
{"formula": "La2RhIrGe4", "space_group": "Amm2", "property": "optical response and colour of a metal", "method": {"name": "r²SCAN", "program": "dft", "known_error": "In our tests on 21 metals, its reflectance near 633 nm missed the measured one by 4 percentage points in the median, but by 19 to 28 in copper, TiN and AuAl₂, and in an earlier test by 38 in VN."}, "notes": ["The spectrum is that of independent particles, without local fields or spin–orbit coupling. The free electrons' damping isn't calculated, but taken as 0.1 eV. The transitions between bands are smeared by 0.1 eV, and their lifetimes, which would smooth peaks and dips, are left out.", "A reflectance is a flat surface's at normal incidence, and the colour is that of its mirror reflection in daylight. They and ε are means over polarisations. The film is free-standing and has that mean ε, and the sunlight is AM1.5G. The sphere is far smaller than the wavelength, and a value for a range is a mean over photon energy.", "r²SCAN misplaces the f levels of La, so the transitions from or to them are unreliable.", "The lowest plasmon is taken as the first energy at which ε₁ rises through zero with an ε₂ under 2, or under 5 if that zero is sharp. The strongest peak of energy loss can lie far higher. Over 8 eV ε₁ often grazes zero, so the plasmon can be many eV wide, and another zero could have counted. Its energy hasn't been tested against measurement."], "values": {"unscreened_plasma_energy_of_free_electrons_eV": 4.55, "least_unscreened_plasma_energy_over_polarisations_eV": 2.36, "polarisation_of_plasmon_and_onset": "along a", "lowest_plasmon_eV": 15.17, "interband_onset_eV": null, "reflectance_percent": {"450 nm": 41, "550 nm": 45, "633 nm": 48, "650 nm": 50}, "permittivity_at_633_nm": {"ε1": -0.17, "ε2": 14}, "interband_ε2": {"0.5 eV": 40, "0.75 eV": 28, "1 eV": 21, "1.25 eV": 19, "1.5 eV": 17, "2 eV": 14, "3 eV": 9.8, "5 eV": 9.3}, "plasmonic_quality_−ε1/ε2_at_633_nm": 0.01, "colour_CIELAB": {"L*": 73, "a*": 1, "b*": 5, "C*": 5}, "sunlight_absorbed_by_an_opaque_piece_percent": 46, "daylight_through_a_10_nm_film_percent": 34, "width_of_hyperbolic_range_eV": 0.0, "absorption_of_a_small_sphere_in_water_um2_per_um3": {"400 to 700 nm": 19, "700 to 1350 nm": 7.5}, "mean_interband_ε2_from_800_to_2500_nm": 23}, "structure": {"cell": {"a": 4.375, "b": 4.405, "c": 17.252}, "sites": [["La", "2a", 0, 0, 0], ["La", "2b", 0.5, 0, 0.2175], ["Rh", "2a", 0, 0, 0.7895], ["Ir", "2b", 0.5, 0, 0.4284], ["Ge", "2a", 0, 0, 0.3584], ["Ge", "2a", 0, 0, 0.6497], ["Ge", "2b", 0.5, 0, 0.5679], ["Ge", "2b", 0.5, 0, 0.858]], "relaxed_in": "r²SCAN", "starting_structure": "a calculated one from the Open Quantum Materials Database"}, "ground_state": {"method": "r²SCAN", "program": "dft", "energy_above_hull_meV_per_atom": 1, "magnetic_order": "none"}, "notes_on_the_results": {"notes": ["The free electrons' plasma energy is 4.55 eV (5.6 along a, 5.0 along b and 2.4 along c). The plasmon is given for light polarised along a, where the crystal conducts best. That polarisation's ε₁ first rises through zero at 3.02 eV, but with an ε₂ of 8.9 that is too damped to count as a plasmon. The lowest zero that is sharp, or has little loss, is the plasmon at 15.17 eV.", "For light polarised along a, the ε₂ of the transitions between bands is already over 1 at 0.3 eV, the lowest energy that is looked at, so no onset is given. A clear window, in which it stays under 1 just above the plasmon, is looked for only where the plasmon lies under 5 eV.", "At 633 nm, by axis, ε is −2.4 + 16i along a, −0.46 + 10i along b and 2.3 + 17i along c. Depending on the polarisation, it reflects 53% along a, 44% along b and 49% along c, a contrast of 9 points.", "The absorption of a small sphere of it in water has no strong, clear peak between 0.5 and 5 eV, but rises to 50 μm² per μm³ by 5 eV. The sphere's plasmon needs ε₁ near −3.5 and a small ε₂.", "From 0.51 eV to 3.01 eV, ε₁ is negative for one polarisation and positive for another, and that is the widest of several such stretches. But to count as hyperbolic it has to be larger in size than ε₂ in both, and no such range is 0.05 eV wide. Within that stretch it comes nearest at 0.68 eV, where ε is −51 + 41i along a, −55 + 29i along b and 12 + 39i along c."]}, "run_times": {"this_property": ["r²SCAN single point with independent-particle optics (8 atoms, 384 k-points, 192-point k-mesh for the optics, 140 bands, k·p interpolation between the k-points): 1.9 min on 4 vCPUs (AMD EPYC)."]}}